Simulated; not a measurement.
{"formula": "Ti3Si", "space_group": "Cmcm", "property": "plasma frequency and Fermi velocity", "method": {"name": "r²SCAN", "program": "The DFT code and BoltzTraP2 26.3.1", "known_error": "In our tests on 28 metals, its plasma frequencies missed the measured ones by 13% in the median and were mostly too high, most of all in the magnets Fe and FeSn, at 1.7 and 2.6 times the measured."}, "notes": ["BoltzTraP2 interpolated the bands from 360 irreducible k-points. The sums over the Fermi surface are at 300 K, without spin–orbit coupling. The plasma frequency is Drude's, unscreened. All electrons are taken to have one mean free path λ, which isn't calculated. Correlations that make electrons heavier are left out.", "These are the figures of the magnetic order that is given, and can change much with that order."], "caution": "The crystal's structure or ground state is in some doubt; see the notes after the results.", "structure": {"cell": {"a": 5.926, "b": 9.376, "c": 4.479}, "sites": [["Ti", "4c", 0, 0.1457, 0.25], ["Ti", "8g", 0.2297, 0.4032, 0.25], ["Si", "4c", 0, 0.6689, 0.25]], "relaxed_in": "r²SCAN", "starting_structure": "a calculated one from the Open Quantum Materials Database"}, "values": {"plasma_frequency_eV": 1.72, "rms_fermi_velocity_1e5_m_per_s": 2.1, "resistivity_times_mean_free_path_1e-16_ohm_m2": 37.9, "lowest_plasma_frequency_eV": 1.59, "highest_plasma_frequency_eV": 1.93, "resistivity_times_mean_free_path_along_best_axis_1e-16_ohm_m2": 30.5, "resistivity_times_mean_free_path_along_worst_axis_1e-16_ohm_m2": 46.8}, "ground_state": {"method": "r²SCAN", "program": "dft", "energy_above_hull_meV_per_atom": 47, "magnetic_order": "antiferromagnetic"}, "notes_on_the_results": {"notes": ["The plasma frequency is 1.93 eV along c, 1.63 along a and 1.59 along b, with a root mean square of 1.72. On their own k-mesh, these sums have 0.40 states per eV and atom at the Fermi level.", "The resistivity times λ is 30.5 × 10⁻¹⁶ Ω m² along c, 40.0 along a and 46.8 along b, with a harmonic mean of 37.9.", "The remaining notes are on the crystal's structure and ground state.", "Another structure of this formula, one from the Materials Project in space group P4_2/n, lies 39 meV per atom below the crystal.", "Only some starts reach its moments, and DFT often gives such a metal moments that the real one lacks, so this one's may not be real."]}, "run_times": {"this_property": ["r²SCAN single point with band energies, 5 runs (16 atoms, 378 k-points, spin-polarised): from 21 s (bands at 64 k-points) to 45 s (bands at 320 k-points) on 16 vCPUs (AMD EPYC), summing to 3.1 min.", "BoltzTraP2, band interpolation and Boltzmann transport, 3 runs (16 atoms, 24 bands): from 4 s (64 irreducible k-points) to 6 s (360 irreducible k-points) on 4 vCPUs (Intel Xeon), summing to 16 s.", "Together these used 51 vCPU-minutes."]}}